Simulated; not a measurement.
{"formula": "V4GaC2Sb", "space_group": "P-6m2", "property": "Mössbauer parameters", "of": {"nucleus": "121Sb"}, "method": {"name": "r²SCAN", "program": "dft", "known_error": "In our tests its isomer shifts missed 16 measured ones by 0.5 mm/s on average, and its quadrupole couplings missed 83 measured ones of various elements, three of them Sb's, by 10% in the median."}, "notes": ["The parameters are for atoms at rest. Velocities are for the γ ray of 37.13 keV. The coupling is eQVzz, for the ground level's tabulated quadrupole moment Q of −543 mb (Stone, IAEA, INDC(NDS)-0833, 2021).", "The hyperfine field rests on the calculated magnetic order, leaves out its orbital and dipolar parts, and isn't given as a value. At Sb in Pd₂MnSb it was 15% too large (Phys. Rev. C 13, OSTI 7362589).", "The isomer shift is against InSb, from the density at the nucleus by a straight line that is fitted to the measured shifts of 16 sites. In our tests that line put InSb itself at +0.47 mm/s, and not at zero. How well it ranks similar crystals hasn't been tested.", "Spin–orbit coupling is left out, which can move the gradients at and beside Sb. In our tests it moved some heavy elements' by next to nothing, and Bi's in Bi₂Se₃ by over half.", "The gradients are those of the magnetic state, whose order, uneven filling of the orbitals or slight distortion can give a site a gradient or an asymmetry that the structure's symmetry forbids.", "The remaining notes are on the crystal's structure and ground state.", "r²SCAN can give a metal moments that are too large, or that the real one lacks, and can choose the wrong order."], "caution": "The crystal's structure or ground state is in some doubt; see the notes after the results.", "structure": {"cell": {"a": 3.06, "c": 12.552}, "sites": [["V", "2g", 0, 0, 0.3262], ["V", "2h", "1/3", "2/3", 0.1627], ["Ga", "1a", 0, 0, 0], ["C", "2i", "2/3", "1/3", 0.2446], ["Sb", "1d", "1/3", "2/3", 0.5]], "relaxed_in": "r²SCAN", "starting_structure": "a calculated one from the Open Quantum Materials Database"}, "values": {"sites": {"Sb": {"isomer_shift_mm_per_s": 0.13, "quadrupole_coupling_mm_per_s": 10.95, "Vzz_1e21_V_per_m2": -25.0, "asymmetry": 0, "Vzz_axis": "along c", "contact_hyperfine_field_T": null}}}, "ground_state": {"method": "r²SCAN", "program": "dft", "energy_above_hull_meV_per_atom": 107, "magnetic_order": "ferromagnetic", "kind_of_order_is_decided_in_this_method": false}, "notes_on_the_results": {"notes": ["At Sb the calculation gives a contact hyperfine field of −4.8 T, counted as positive along the crystal's net spin moment.", "By Löwdin's projections, Sb's valence shell holds 1.62 s and 3.50 p electrons, of which the p orbital along the axis of Vzz holds 1.37 electrons, and the two across it 1.07 each on average. These counts move charge from anions to cations, so they compare only between sites with like neighbours, and to about 0.03 electron. In our tests such counts followed large changes of a gradient, but not always those of about 10%. In a few test crystals an s electron was worth about −19 mm/s of shift, and a p electron +1.", "The remaining notes are on the crystal's structure and ground state.", "The magnetic order is undecided, since the lowest states are too close to rank with confidence."]}, "run_times": {"this_property": ["r²SCAN single point with electric field gradients, 2 runs (8 atoms, spin-polarised): 35 s (2,205 k-points) and 86 s (5,103 k-points) on 16 vCPUs (AMD EPYC).", "r²SCAN single point (8 atoms, 1,024 k-points, spin-polarised): 1.9 min on 4 vCPUs (AMD EPYC).", "Together these used 40 vCPU-minutes."]}}